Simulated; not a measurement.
{"formula": "Na4PbSi2Se6", "space_group": "C2", "property": "effective masses", "method": {"name": "r²SCAN+rVV10 without spin–orbit coupling or phonons, as the bare bands' conductivity masses, averaged over each edge's carriers at 300 K", "program": "The DFT code and BoltzTraP2 26.3.1", "known_error": "Without spin–orbit coupling, masses in compounds of Tl, Pb, Bi, Po or At can be far off, and in our tests on two lead chalcogenides were about four times the measured ones or more."}, "notes": ["A carrier's mass is the harmonic mean over directions.", "The distance to the next band is the least at one k-point, among the states within 0.1 eV of the edge.", "Spin–orbit coupling on its heavy atoms can change the masses markedly.", "Coordinates of k are in the reciprocal axes of the conventional cell.", "The remaining notes are on the crystal's structure and ground state.", "The gap in r²SCAN+rVV10 is typically 20 to 30% too narrow, by our tests.", "With spin–orbit coupling a gap in r²SCAN+rVV10 is usually too narrow, so it needn't be nearer the real one than the gap without."], "values": {"electron_mass_mₑ": 0.59, "electron_masses_by_direction_mₑ": {"along a": 0.42, "along b": 0.47, "normal to the ab plane": 1.8}, "electron_density_of_states_mass_mₑ": 1.3, "effective_density_of_conduction_states_at_300_K_per_cm3": 3.7e+19, "conduction_bottom_at": "near k = (0.32, 1, −0.19)", "distance_to_the_next_conduction_band_eV": 0.44, "hole_mass_mₑ": 1.2, "hole_masses_by_direction_mₑ": {"at 12° from [101]": 0.61, "along b": 1.9, "at 18° from [10−1]": 2.5}, "hole_density_of_states_mass_mₑ": 2.6, "effective_density_of_valence_states_at_300_K_per_cm3": 1.1e+20, "valence_top_at": "near k = (0.11, 0.2, 0.44)", "distance_to_the_next_valence_band_eV": 0.65}, "structure": {"cell": {"a": 7.034, "b": 12.147, "c": 7.873, "beta": 107.39}, "sites": [["Na", "2a", 0, 0, 0], ["Na", "2a", 0, 0.3206, 0], ["Na", "2a", 0, 0.6498, 0], ["Na", "2b", 0, 0.4893, 0.5], ["Pb", "2b", 0, 0.1585, 0.5], ["Si", "4c", 0.0503, 0.8239, 0.6551], ["Se", "4c", 0.2263, 0.8261, 0.2512], ["Se", "4c", 0.2326, 0.6673, 0.747], ["Se", "4c", 0.2408, 0.9771, 0.7492]], "relaxed_in": "r²SCAN+rVV10", "starting_structure": "a calculated one from the Materials Project"}, "ground_state": {"method": "r²SCAN+rVV10", "program": "dft", "energy_above_hull_meV_per_atom": 0, "magnetic_order": "none"}, "run_times": {"this_property": ["r²SCAN+rVV10 single point with band energies, 6 runs (13 atoms, 30 k-points): from 14 s (bands at 55 k-points) to 40 s (bands at 320 k-points) on 16 vCPUs, summing to 2.5 min.", "r²SCAN+rVV10 single point with band energies (13 atoms, 30 k-points, bands at 2 k-points): 10 s on 4 vCPUs (Intel Xeon).", "BoltzTraP2, band interpolation and Boltzmann transport (13 atoms, 2 bands, 638 irreducible k-points): 32 s on 4 vCPUs (Intel Xeon).", "Together these used 42 vCPU-minutes."]}}